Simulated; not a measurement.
{"formula": "SrCaAu", "space_group": "Pnma", "property": "relaxed structure and formation energy", "method": {"name": "r²SCAN", "program": "our DFT code", "known_error": "On alloys and other crystals with few anions or none in our tests, it missed measured formation enthalpies by 0.05 eV per atom and volumes by 1.5% on average. Its competing phases and elements may have used any of our builds. Put on one zero, their energies agreed within 0.13 meV per atom in nine of ten, but about one magnetic run in fifty ended in another state."}, "notes": ["A learned potential took the relaxation's first steps, and DFT finished it. No distortion of lower symmetry was looked for, except any that an order of spins or orbitals brings, so the crystal may be unstable against one.", "The values with spin–orbit coupling rest on a further run, with no atom moved. All the others leave it out. In our tests on six compounds, our DFT code and VASP differed by 0.01 eV per atom on average in the coupling's effect on the formation energy.", "The hull is built from a list of measured and predicted phases of these elements, in the same method. Most of those were relaxed by a learned potential and then loosely by DFT, which in a few left the potential's cell as it was.", "In our tests the cohesive energies of 22 transition metals missed by 0.4 eV per atom on average, and a compound carries its elements' errors in proportion.", "The states at the Fermi level are averaged over about 0.1 eV.", "The formation energy is relative to fcc Sr (ferromagnetic in r²SCAN, unlike the real metal; the moments lower that metal by about 8 meV per Sr atom), fcc Ca and fcc Au."], "structure": {"cell": {"a": 8.23, "b": 4.744, "c": 9.699}, "sites": [["Sr", "4c", 0.0253, 0.25, 0.1714], ["Ca", "4c", 0.143, 0.25, 0.5655], ["Au", "4c", 0.2701, 0.25, 0.8758]], "relaxed_in": "r²SCAN", "before_relaxation": {"source": "a guess, made by putting other elements into another crystal's structure, and relaxing or resizing it with learned potentials", "space_group": "Pnma", "cell": {"a": 8.156, "b": 4.784, "c": 9.604}, "sites": [["Sr", "4c", 0.0268, 0.25, 0.1711], ["Ca", "4c", 0.1422, 0.25, 0.5674], ["Au", "4c", 0.266, 0.25, 0.8791]]}}, "values": {"formation_energy_eV_per_atom": -0.615, "energy_above_hull_meV_per_atom": 8, "cohesive_energy_eV_per_atom": 3.05, "band_gap_eV": 0.0, "states_at_fermi_level_per_eV_per_atom": 0.73, "unenhanced_sommerfeld_coefficient_mJ_per_K2_per_mol_of_atoms": 1.71, "density_g_per_cm3": 5.7, "volume_Å3_per_atom": 31.55, "magnetic_order": "none", "formation_energy_with_spin_orbit_eV_per_atom": -0.63, "band_gap_with_spin_orbit_eV": 0.0, "states_at_fermi_level_with_spin_orbit_per_eV_per_atom": 0.71, "dimensions_of_bonding": 3, "is_polar": false, "nearest_neighbours_Å": {"Ca–Au": 3.09, "Sr–Au": 3.43}, "neighbours": {"Sr": "5 Au (2 at 3.43, 1 at 3.50 and 2 at 3.52 Å), 6 Ca at 3.75 to 3.94 Å and 2 Sr at 4.11 Å", "Ca": "4 Au (2 at 3.09, 1 at 3.12 and 1 at 3.19 Å), 2 Ca at 3.58 Å and 6 Sr at 3.75 to 3.94 Å [distorted cuboctahedron]", "Au": "4 Ca (2 at 3.09, 1 at 3.12 and 1 at 3.19 Å) and 5 Sr (2 at 3.43, 1 at 3.50 and 2 at 3.52 Å)"}, "lowest_mixture_of_other_formulas": [{"formula": "Sr7Au3", "space_group": "Pnma", "share_of_atoms": 0.403, "formation_energy_eV_per_atom": -0.539, "structure_is_by_analogy": true}, {"formula": "Ca7Au3", "space_group": "Pnma", "share_of_atoms": 0.366, "formation_energy_eV_per_atom": -0.596, "structure_is_by_analogy": true}, {"formula": "Sr2Ca3Au4", "space_group": "P2_1/c", "share_of_atoms": 0.231, "formation_energy_eV_per_atom": -0.801, "structure_is_from": "Alexandria"}], "energy_above_that_mixture_meV_per_atom": 6}, "notes_on_the_results": {"notes": ["The crystal lies 8 meV per atom above another structure of this formula, one from Alexandria in space group Pbca. That structure has a formation energy of −0.623 eV per atom and 33.8 Å³ per atom, and is listed with 24 atoms in its primitive cell. On its own mesh of k-points, that structure's gap is zero in r²SCAN.", "The Sr₇Au₃ in the mixture lies 2 meV per atom below a measured form, which is in space group P6_3mc (COD 1510514).", "The Ca₇Au₃ in the mixture lies 2 meV per atom below a measured form, which is in space group Pbca (COD 1510484).", "The relaxed crystal is itself among the listed phases, one built by analogy with a form of SrMgAu.", "No lower state came from starting with parallel spins."]}, "run_times": {"relaxation_and_ground_state": ["The learned potential PET-MAD, first guess at the structure, which DFT may not use (12 atoms): 16 s on 4 vCPUs (AMD EPYC).", "Our DFT code, r²SCAN single point, 4 runs (12 atoms): from 14 s (90 k-points, light settings) to 31 s (45 k-points, spin-polarised) on 4 vCPUs (AMD EPYC), summing to 1.7 min.", "Our DFT code, r²SCAN single point (12 atoms, 240 k-points): 11 s on 16 vCPUs (AMD EPYC).", "Our DFT code, r²SCAN relaxation (12 atoms, 108 k-points, 5 steps): 23 s on 16 vCPUs (AMD EPYC).", "Our DFT code, r²SCAN single point with band energies (12 atoms, 112 k-points, bands at 135 k-points): 14 s on 16 vCPUs (AMD EPYC).", "Our DFT code, r²SCAN single point with density of states (12 atoms, 54 k-points, 432-point k-mesh for the density of states): 11 s on 16 vCPUs (AMD EPYC).", "Our DFT code, r²SCAN+SOC single point with density of states (12 atoms, 54 k-points, 432-point k-mesh for the density of states): 47 s on 16 vCPUs (AMD EPYC).", "Together these used 36 vCPU-minutes."]}}